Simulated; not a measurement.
{"formula": "LiCrH4", "space_group": "I4_1/amd", "property": "magnetic ground state among collinear orders", "method": {"name": "r²SCAN", "program": "dft", "known_error": "On metals of V to Ni other than oxides and halides in our tests, it told rightly whether a magnet has a net moment or is an antiferromagnet in 82 of 96, made strong magnets' net moments 14% too large on average, and gave moments to 13 of 22 that have no magnetic order. Its competing phases and elements may have used any of our builds. Put on one zero, their energies agreed within 0.13 meV per atom in nine of ten, but about one magnetic run in fifty ended in another state."}, "notes": ["The moments are spins alone, and a site's is that within a sphere whose radius is about 0.4 of its atom's shortest bond.", "Moments that are too large can reverse the polarisation's sign, as they do in iron.", "In our tests r²SCAN made most magnetic metals' net moments too large, a few by over half. A weak moment can be several times too large, and even a large one may not be real."], "caution": "Some of these results are doubtful; see the notes after them.", "values": {"magnetic_order": "ferromagnetic", "kind_of_order_is_decided_in_this_method": true, "net_moment_μB_per_formula_unit": 2.93, "magnetisation_T": 0.83, "site_moments_μB": {"Cr": 2.28, "H": -0.04}, "spin_polarisation_at_fermi_level_percent": -66, "list_of_orders": [{"order": "parallel spins", "energy_meV_per_magnetic_atom": 0}, {"order": "spins opposed in 1/4 of the Cr–Cr pairs at 3.05 Å, half at 4.40 Å and 3/4 at 6.73 Å", "energy_meV_per_magnetic_atom": 115}, {"order": "spins opposed in 1/4 of the Cr–Cr pairs at 3.05 Å, half at 4.40 Å and 1/4 at 6.73 Å", "energy_meV_per_magnetic_atom": 127}, {"order": "spins opposed in half of the Cr–Cr pairs at 3.05 Å, none at 4.40 Å and half at 6.73 Å", "energy_meV_per_magnetic_atom": 190}]}, "structure": {"origin_choice": 2, "cell": {"a": 4.399, "c": 8.476}, "sites": [["Li", "4a", 0, 0.75, 0.125], ["Cr", "4b", 0, 0.25, 0.375], ["H", "16f", 0.2787, 0, 0]], "relaxed_in": "r²SCAN", "starting_structure": "a calculated one, made by putting other elements into a structure from the Materials Project or the Crystallography Open Database and relaxing it with the learned potential PET-OMat"}, "ground_state": {"method": "r²SCAN", "program": "dft", "energy_above_hull_meV_per_atom": 34}, "notes_on_the_results": {"notes": ["By their coarse meshes of k-points, the list's energies can be several meV off.", "The polarisation is averaged over about 0.1 eV, and is negative since it favours the minority spin.", "This is the lowest state found from eight collinear starts. The list's distances and energies, per Cr, are from rougher runs with fewer k-points, on the structure relaxed from parallel spins. With the two compared states relaxed and with the full k-points, the best other state lies 99 meV per Cr higher. The list leaves out further states, from +231 up."]}}